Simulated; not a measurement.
{"formula": "CsErZnSe3", "space_group": "Cmcm", "property": "relaxed structure and ground state", "method": {"name": "PBE+D3", "program": "our DFT code", "in_general": "The crystal is relaxed with density functional theory in our DFT code, a plane-wave PAW code, using PBE+D3, with spin. That is PBE, a GGA functional, with the D3(BJ) correction for dispersion forces. DFT starts from a learned potential's guess (PET-MAD or PET-OMat) where that lies near the starting structure, and from the starting structure too where the guess goes far. A few collinear magnetic orders are tried wherever a moment survives, and the relaxation keeps the starting symmetry unless such an order lowers it. All this is at 0 K, for perfectly ordered crystals, without zero-point energy, spin–orbit coupling or a Hubbard U.", "caveats": ["Holding 4f in the core can leave false steps in formation energy against La and Lu, which keep it in the valence. We haven't measured them in PBE+D3. A frozen 4f shell overstates the lanthanides' contraction. In our r²SCAN tests against measured cells, insulators' volumes were typically 2% too large with Pr or Nd and 1 to 2% too small with Dy to Tm, against 0.5% too large with Y, La or Lu.", "Our PAW files hold the 4f electrons of Er in the core, as those of a trivalent ion, so its 4f moments and levels are left out unless a method treats that shell by name."]}, "notes": ["Er is calculated as trivalent, with its 4f electrons held in the core, so their moment and levels are left out. Its PAW file is pslibrary's, regenerated by Quantum ESPRESSO 7.5's atomic code with an added f projector that was set by agreement with VASP.", "Holding 4f in the core can leave false steps in formation energy against La and Lu, which keep it in the valence. We haven't measured them in PBE+D3. A frozen 4f shell overstates the lanthanides' contraction. In our r²SCAN tests against measured cells, insulators' volumes were typically 2% too large with Pr or Nd and 1 to 2% too small with Dy to Tm, against 0.5% too large with Y, La or Lu."], "values": {"volume_Å3_per_atom": 29.02, "density_g_per_cm3": 5.75, "formation_energy_eV_per_atom": -1.421, "band_gap_eV": 2.17, "least_direct_gap_eV": 2.17, "magnetic_order_without_4f_moments": "none"}, "structure": {"cell": {"a": 4.085, "b": 15.834, "c": 10.769}, "sites": [["Cs", "4c", 0, 0.2572, 0.25], ["Er", "4a", 0, 0, 0], ["Zn", "4c", 0, 0.5392, 0.25], ["Se", "4c", 0, 0.9435, 0.25], ["Se", "8f", 0, 0.3814, 0.556]], "relaxed_in": "PBE+D3", "starting_structure": "a measured one from the Crystallography Open Database", "before_relaxation": {"space_group": "Cmcm", "cell": {"a": 4.117, "b": 15.816, "c": 10.857}, "sites": [["Cs", "4c", 0, 0.2589, 0.25], ["Er", "4a", 0, 0, 0], ["Zn", "4c", 0, 0.5405, 0.25], ["Se", "4c", 0, 0.9456, 0.25], ["Se", "8f", 0, 0.3819, 0.5566]]}}, "measured": ["Measured at 153 K: a = 4.117 Å, b = 15.816 Å and c = 10.857 Å (Mitchell et al., Inorganic Chemistry, 2002; COD 4317674). The relaxed volume is 1.5% smaller. In the measured cell, the relaxed fractional coordinates put every atom within 0.04 Å of its measured place."], "notes_on_the_results": {"notes": ["Relaxed CsErZnSe₃: space group Cmcm, 12 atoms in the primitive cell, 29.02 Å³ per atom, 5.75 g/cm³", "Neighbours: Cs has 8 Se (2 at 3.59, 4 at 3.65 and 2 at 3.84 Å). Er has 6 Se at 2.84 Å [ErSe₆ octahedron]. Zn has 4 Se (2 at 2.44 and 2 at 2.54 Å) [ZnSe₄ tetrahedron, angles 107 to 118°]. Se1 has 2 Zn at 2.54 Å (107° apart), 2 Er at 2.84 Å and 2 Cs at 3.59 Å. Se2 has 1 Zn at 2.44 Å, 2 Er at 2.84 Å and 3 Cs (2 at 3.65 and 1 at 3.84 Å). The shortest Er–Zn distance is 3.44 Å.", "Formation energy: −1.421 eV per atom, from bcc Cs (space group Im-3m), hcp Er (space group P6_3/mmc), hcp Zn (space group P6_3/mmc) and trigonal Se (space group P3_121).", "Magnetism: no moments survive from a start with parallel spins. Er's 4f moment is left out, since its 4f electrons are held in the core.", "Band gap (PBE+D3): 2.17 eV, direct, at Γ."]}, "run_times": {"this_calculation": ["The learned potential PET-OMat, first guess at the structure, which DFT may not use (12 atoms): 10 s on 4 vCPUs (AMD EPYC).", "Our DFT code, PBE+D3 single point, 2 runs (12 atoms): 21 s (48 k-points, spin-polarised) and 25 s (120 k-points) on 4 vCPUs (Intel Xeon).", "Our DFT code, PBE+D3 relaxation (12 atoms, 48 k-points, 6 steps): 70 s on 4 vCPUs (Intel Xeon).", "Our DFT code, PBE+D3 single point with band energies, 2 runs (12 atoms, 48 k-points): 15 s (bands at 8 k-points) and 37 s (bands at 49 k-points) on 4 vCPUs (Intel Xeon).", "s-dftd3, D3 dispersion energies at several volumes (12 atoms): 1 s on 4 vCPUs (AMD EPYC).", "Together these used 12 vCPU-minutes."]}}